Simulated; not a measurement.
{"formula": "C3H15Mo3N3S4", "space_group": "P-1", "property": "refractive index and optical absorption", "method": {"name": "r²SCAN+rVV10 by independent particles, moved to HSE06's gap, without excitons, local fields, phonons or spin–orbit coupling", "program": "dft", "known_error": "In our tests on three crystals of molecules or rare-gas atoms the refractive index was 6 to 9% too high, partly because their relaxed cells are denser than the measured ones."}, "notes": ["The onsets rest on HSE06's gap, which is too narrow in such crystals, and leave out excitons, which lower a real edge and so take back much of that error, or reverse it. In our two tests, that gap lay 0.3 and 0.4 eV above the measured edge of absorption.", "Coordinates of k are in the reciprocal axes of the conventional cell."], "caution": "The crystal's structure or ground state is in some doubt; see the notes after the results.", "values": {"refractive_index_at_long_wavelengths": 2.66, "electronic_permittivity": 7.08, "refractive_index_at_589_nm": 2.42, "refractive_index_at_589_nm_by_polarisation": {"at 8° from c": 2.39, "at 36° from b": 2.43, "at 40° from a": 2.43}, "birefringence_at_long_wavelengths": 0.041, "birefringence_at_589_nm": 0.043, "abbe_number": null, "onset_of_direct_absorption_at_1_per_μm_eV": 1.15, "onset_above_band_gap_eV": 0.02, "onset_of_direct_absorption_at_10_per_μm_eV": 1.21, "direct_absorption_at_589_nm_per_μm": 0, "efficiency_of_an_ideal_solar_cell_0.5_μm_thick_by_direct_absorption_percent": 20.2}, "structure": {"cell": {"a": 9.07, "b": 9.113, "c": 9.468, "alpha": 117.03, "beta": 103.98, "gamma": 106.09}, "sites": [["N", "2i", 0.072, 0.4012, 0.0983], ["N", "2i", 0.2373, 0.0287, 0.4906], ["N", "2i", 0.3792, 0.7922, 0.796], ["H", "2i", -0.0016, 0.1395, 0.0567], ["H", "2i", 0.0381, 0.6465, 0.0049], ["H", "2i", 0.0597, 0.714, 0.7911], ["H", "2i", 0.0891, 0.5272, 0.192], ["H", "2i", 0.0987, 0.1349, 0.3876], ["H", "2i", 0.0906, 0.9289, 0.2254], ["H", "2i", 0.156, 0.3246, 0.2692], ["H", "2i", 0.1494, 0.5759, 0.5785], ["H", "2i", 0.1367, 0.9336, 0.4809], ["H", "2i", 0.2259, 0.7752, 0.5743], ["H", "2i", 0.279, 0.1409, 0.3445], ["H", "2i", 0.3137, 0.9672, 0.4611], ["H", "2i", 0.3262, 0.6265, 0.5303], ["H", "2i", 0.3324, 0.8745, 0.8662], ["H", "2i", 0.4909, 0.8826, 0.8167], ["Mo", "2i", 0.3042, 0.4513, 0.037], ["Mo", "2i", 0.3816, 0.2848, 0.7743], ["Mo", "2i", 0.4403, 0.6302, 0.9101], ["C", "2i", 0.0391, 0.2808, 0.1625], ["C", "2i", 0.1723, 0.0591, 0.3526], ["C", "2i", 0.2629, 0.6869, 0.6081], ["S", "2i", 0.149, 0.3743, 0.7424], ["S", "2i", 0.2652, 0.1324, 0.9066], ["S", "2i", 0.3719, 0.7798, 0.1613], ["S", "2i", 0.4832, 0.533, 0.324]], "relaxed_in": "r²SCAN+rVV10", "starting_structure": "a measured one from the Crystallography Open Database"}, "ground_state": {"method": "r²SCAN+rVV10", "program": "dft", "energy_above_hull_meV_per_atom": 95, "magnetic_order": "none"}, "notes_on_the_results": {"notes": ["Every transition is moved up by 0.47 eV, which makes the least direct gap 1.14 eV, as in HSE06. That is also its band gap.", "The transition across r²SCAN+rVV10's least direct gap, at the zone-boundary point k = (0, 0.5, −0.5), is weak: its Kane energy 2|p|²/m is 0.03 eV, as a mean over polarisations. The first transition at that point whose mean Kane energy is 1 eV or more lies 2.85 eV higher. But absorption is strong just above that gap, so the transition across the least direct gap doesn't describe the edge.", "The polarisations' onsets lie close together: their spread, from where one reaches 1 per μm to where all do, is 0.04 eV.", "Up to 8 eV, the mean ε₂, smoothed by 0.1 eV, has 6 peaks, of which the lowest in energy and the most prominent are 9.1 at 1.3 eV, 5.6 at 2.8 eV, 10 at 4.2 eV and 6.8 at 5.6 eV.", "The mean index rises by 0.7715 from 656 to 486 nm, for an Abbe number of 1.8, which doesn't count, since the crystal absorbs at or near those wavelengths.", "Sunlight (AM1.5G) offers 43.1 mA/cm² above the band gap of 1.14 eV, of which a film 500 nm thick on a mirror, with no reflection at its front, absorbs 26.5. With only the radiative loss of a perfect absorber with that gap, a film's efficiency would be 20.2%.", "The remaining notes are on the crystal's structure and ground state.", "In our tests on crystals of molecules, so narrow a gap in r²SCAN+rVV10 was typically 25 to 40% narrower than HSE06's."]}, "run_times": {"this_property": ["HSE06 single point with band energies (56 atoms, 18 k-points, bands at 7 k-points): 51 s on 32 vCPUs (Intel Xeon).", "HSE06 single point (56 atoms, 18 k-points): 41 s on 32 vCPUs (Intel Xeon).", "r²SCAN+rVV10 single point with independent-particle optics (56 atoms, 4×4×4 k-mesh, 280 bands, k·p interpolation between the k-points): 2.7 min on 16 vCPUs (Intel Xeon).", "r²SCAN+rVV10 single point with independent-particle optics (56 atoms, 4×4×4 k-mesh, 1 k-point for the optics, 98 empty bands): 68 s on 16 vCPUs (Intel Xeon).", "Together these used 1.8 vCPU-hours."]}}